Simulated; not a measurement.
{"formula": "Ru3Rh", "space_group": "P-6m2", "property": "optical response and colour of a metal", "method": {"name": "r²SCAN", "program": "dft", "known_error": "In our tests on 21 metals, its reflectance near 633 nm missed the measured one by 4 percentage points in the median, but by 19 to 28 in copper, TiN and AuAl₂, and in an earlier test by 38 in VN."}, "notes": ["The spectrum is that of independent particles, without local fields or spin–orbit coupling. The free electrons' damping isn't calculated, but taken as 0.1 eV. The transitions between bands are smeared by 0.1 eV, and their lifetimes, which would smooth peaks and dips, are left out.", "A reflectance is a flat surface's at normal incidence, and the colour is that of its mirror reflection in daylight. They and ε are means over polarisations. The film is free-standing and has that mean ε, and the sunlight is AM1.5G. The sphere is far smaller than the wavelength, and a value for a range is a mean over photon energy. The dip is the lowest clear local minimum from 390 to 750 nm, and its place is only rough.", "The lowest plasmon is taken as the first energy at which ε₁ rises through zero with an ε₂ under 2, or under 5 if that zero is sharp. The strongest peak of energy loss can lie far higher. Over 8 eV ε₁ often grazes zero, so the plasmon can be many eV wide, and another zero could have counted. Its energy hasn't been tested against measurement."], "values": {"unscreened_plasma_energy_of_free_electrons_eV": 7.58, "least_unscreened_plasma_energy_over_polarisations_eV": 6.35, "polarisation_of_plasmon_and_onset": "across c", "lowest_plasmon_eV": 10.37, "interband_onset_eV": null, "reflectance_percent": {"450 nm": 74, "550 nm": 73, "633 nm": 70, "650 nm": 69}, "permittivity_at_633_nm": {"ε1": -0.83, "ε2": 55}, "dip_in_reflectance": {"wavelength_nm": 690, "reflectance_percent": 68}, "interband_ε2": {"0.5 eV": 125, "0.75 eV": 81, "1 eV": 68, "1.25 eV": 48, "1.5 eV": 48, "2 eV": 54, "3 eV": 31, "5 eV": 7.6}, "plasmonic_quality_−ε1/ε2_at_633_nm": 0.02, "colour_CIELAB": {"L*": 88, "a*": -1, "b*": -1, "C*": 2}, "sunlight_absorbed_by_an_opaque_piece_percent": 26, "daylight_through_a_10_nm_film_percent": 6, "width_of_hyperbolic_range_eV": 0.0, "absorption_of_a_small_sphere_in_water_um2_per_um3": {"400 to 700 nm": 5.5, "700 to 1350 nm": 2.5}, "mean_interband_ε2_from_800_to_2500_nm": 69}, "structure": {"cell": {"a": 2.704, "c": 8.563}, "sites": [["Ru", "1a", 0, 0, 0], ["Ru", "2h", "1/3", "2/3", 0.2446], ["Rh", "1b", 0, 0, 0.5]], "relaxed_in": "r²SCAN", "starting_structure": "a calculated one from the Alexandria database"}, "ground_state": {"method": "r²SCAN", "program": "dft", "energy_above_hull_meV_per_atom": 2, "magnetic_order": "none"}, "notes_on_the_results": {"notes": ["The free electrons' plasma energy is 7.58 eV (8.1 across c and 6.4 along c). The plasmon is given for light polarised across c, where the crystal conducts best. That polarisation's ε₁ first rises through zero at 1.34 eV, but with an ε₂ of 41 that is too damped to count as a plasmon. The lowest zero that is sharp, or has little loss, is the plasmon at 10.37 eV.", "For light polarised across c, the ε₂ of the transitions between bands is already over 1 at 0.3 eV, the lowest energy that is looked at, so no onset is given. A clear window, in which it stays under 1 just above the plasmon, is looked for only where the plasmon lies under 5 eV.", "At 633 nm, by axis, ε is 9.6 + 60i across c and −22 + 43i along c. Depending on the polarisation, it reflects 68% across c and 74% along c, a contrast of 6 points.", "The absorption of a small sphere of it in water has no strong, clear peak between 0.5 and 5 eV, but rises to 32 μm² per μm³ by 5 eV. The sphere's plasmon needs ε₁ near −3.5 and a small ε₂.", "From 1.35 eV to 2.16 eV, ε₁ is negative for one polarisation and positive for another. But to count as hyperbolic it has to be larger in size than ε₂ in both, and no such range is 0.05 eV wide. Within that stretch it comes nearest at 1.84 eV, where ε is 13 + 52i across c and −24 + 46i along c."]}, "run_times": {"this_property": ["r²SCAN single point with independent-particle optics (4 atoms, 1,280 k-points, 74 bands, k·p interpolation between the k-points): 57 s on 4 vCPUs (Intel Xeon)."]}}